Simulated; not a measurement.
{"formula": "CsCu2AtCl2", "space_group": "P2_1/m", "property": "relaxed structure and formation energy", "method": {"name": "r²SCAN+rVV10", "program": "our DFT code", "known_error": "On compounds with a large volume per atom in our tests, it missed measured formation enthalpies by 0.06 eV per atom and volumes by 1.7% on average."}, "notes": ["A learned potential took the relaxation's first steps, and DFT finished it. No distortion of lower symmetry was looked for, except any that an order of spins or orbitals brings, so the crystal may be unstable against one.", "The values with spin–orbit coupling rest on a further run, with no atom moved. All the others leave it out. In our tests on six compounds, our DFT code and VASP differed by 0.01 eV per atom on average in the coupling's effect on the formation energy.", "The hull is built from a list of measured and predicted phases of these elements, in the same method. Most of those were relaxed by a learned potential and then loosely by DFT, which in a few left the potential's cell as it was.", "A label such as Cl1 counts that element's sites, in the structure's order.", "Our list of phases has no other structure of this formula, so none was compared.", "Nearly all the compounds of At from which the hull is built are copies of like elements' compounds, so a missing competing phase is likelier than usual.", "Astatine has no stable isotope, so this crystal is radioactive.", "r²SCAN+rVV10 puts Cu's and Ag's filled d levels too high, so such a compound's gap is typically 1 to 2 eV too narrow, and can close.", "With spin–orbit coupling a gap in r²SCAN+rVV10 is usually too narrow, so it needn't be nearer the real one than the gap without."], "values": {"formation_energy_eV_per_atom": -1.023, "energy_above_hull_meV_per_atom": 0, "band_gap_eV": 2.02, "gap_is_direct": true, "least_direct_gap_eV": 2.02, "density_g_per_cm3": 5.33, "volume_Å3_per_atom": 28.09, "magnetic_order": "none", "formation_energy_with_spin_orbit_eV_per_atom": -0.989, "band_gap_with_spin_orbit_eV": 1.78, "least_direct_gap_with_spin_orbit_eV": 1.78, "dimensions_of_bonding": 3, "is_polar": false, "nearest_neighbours_Å": {"Cu–Cl": 2.36, "Cu–At": 2.74, "Cs–Cl": 3.41}, "neighbours": {"Cs": "7 Cl at 3.41 to 3.91 Å, 3 At (2 at 4.10 and 1 at 4.21 Å) and 4 Cu (2 at 4.14 and 2 at 4.23 Å)", "Cu": "2 Cl at 2.36 Å, 3 Cu (1 at 2.49, 1 at 2.66 and 1 at 2.82 Å) and 2 At at 2.74 and 2.77 Å [CuCl₂At₂ tetrahedron, angles 99 to 126°]", "At": "4 Cu (2 at 2.74 and 2 at 2.77 Å) and 3 Cs (2 at 4.10 and 1 at 4.21 Å)", "Cl1": "2 Cu at 2.36 Å (73° apart) and 3 Cs (2 at 3.41 and 1 at 3.44 Å)", "Cl2": "2 Cu at 2.36 Å (69° apart) and 4 Cs (1 at 3.46, 2 at 3.50 and 1 at 3.91 Å)"}, "lowest_mixture_of_other_formulas": [{"formula": "Cs3Cu3Cl8", "space_group": "C2/c", "share_of_atoms": 0.467, "formation_energy_eV_per_atom": -1.496, "structure_is_by_analogy": true}, {"formula": "Cu3At4", "space_group": "P-43m", "share_of_atoms": 0.292, "formation_energy_eV_per_atom": -0.02, "structure_is_by_analogy": true}, {"formula": "CsCl", "space_group": "Pm-3m", "share_of_atoms": 0.133, "formation_energy_eV_per_atom": -2.341, "structure_is_from": "the Materials Project"}, {"formula": "Cu", "share_of_atoms": 0.108}], "energy_above_that_mixture_meV_per_atom": -6}, "structure": {"cell": {"a": 7.365, "b": 5.473, "c": 8.98, "beta": 111.35}, "sites": [["Cs", "2e", 0.1748, 0.25, 0.3802], ["Cu", "4f", 0.3903, 0.5072, 0.8571], ["At", "2e", 0.7302, 0.25, 0.924], ["Cl", "2e", 0.1173, 0.25, 0.7431], ["Cl", "2e", 0.6382, 0.25, 0.3676]], "relaxed_in": "r²SCAN+rVV10", "before_relaxation": {"source": "a guess, made by putting other elements into another crystal's structure, with its cell estimated from like compounds, by learned potentials and a fit to DFT's volumes", "space_group": "P2_1/m", "cell": {"a": 7.579, "b": 5.57, "c": 9.095, "beta": 113.61}, "sites": [["Cs", "2e", 0.1763, 0.25, 0.3834], ["Cu", "4f", 0.3887, 0.5071, 0.8563], ["At", "2e", 0.7258, 0.25, 0.9281], ["Cl", "2e", 0.1216, 0.25, 0.7455], ["Cl", "2e", 0.627, 0.25, 0.3606]]}}, "notes_on_the_results": {"notes": ["The formation energy is relative to bcc Cs, fcc Cu, solid At₂ (a calculated form, as the solid has never been made) and Cl₂ molecules.", "The relaxed crystal is itself among the listed phases, one built by analogy with a form of CsCu₂ICl₂.", "r²SCAN binds monovalent Cu in halides too weakly against divalent Cu and the metal, by 0.3 to 0.5 eV for each Cu atom in our tests against measurement. So it makes the real CuCl, CuBr and CuI unstable, and halides with less Cu too stable. Spin–orbit coupling, left out unless a result names it, is strong in At. In our r²SCAN tests it raised four astatides' formation energies by 0.2 eV per At atom, lowered KAtF₄'s by as much, and narrowed the astatides' gaps by up to 0.9 eV.", "No moments survive from a start with parallel spins.", "The band gap is direct, at Γ."]}, "run_times": {"relaxation_and_ground_state": ["The learned potential PET-MAD, first guess at the structure, which DFT may not use (12 atoms): 11 s on 4 vCPUs (AMD EPYC).", "Our DFT code, r²SCAN+rVV10 single point, 2 runs (12 atoms): 51 s (24 k-points) and 66 s (36 k-points, spin-polarised) on 4 vCPUs (Intel Xeon).", "Our DFT code, r²SCAN+rVV10 single point (12 atoms, 120 k-points): 14 s on 16 vCPUs (Intel Xeon).", "Our DFT code, r²SCAN+rVV10 relaxation (12 atoms, 36 k-points, 13 steps): 2.2 min on 16 vCPUs (Intel Xeon).", "Our DFT code, r²SCAN+rVV10 single point with band energies (12 atoms, 36 k-points, bands at 88 k-points): 22 s on 16 vCPUs (Intel Xeon).", "Our DFT code, r²SCAN+rVV10 single point with band energies (12 atoms, 36 k-points, bands at 11 k-points): 60 s on 4 vCPUs (Intel Xeon).", "Our DFT code, r²SCAN+rVV10+SOC single point with band energies, 2 runs (12 atoms, 24 k-points): 80 s (bands at 11 k-points) and 9.0 min (with a search for the band edges over many further k-points) on 16 vCPUs (Intel Xeon).", "Together these used 3.7 vCPU-hours."]}}